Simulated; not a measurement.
{"formula": "Ge2TeS", "space_group": "P2_1/m", "property": "electronic permittivity and Born charges", "method": {"name": "HSE06 perturbation theory, with the ions held, on the structure from r²SCAN", "program": "dft", "known_error": "In our tests of HSE06 on 19 crystals without moments, the electronic permittivity was typically 2% from the measured one, and at worst 35% too low."}, "notes": ["Those differ slightly, which adds to the error of any difference between the runs, and can by itself fail a check.", "The structure's stability wasn't tested in HSE06.", "The values leave out spin–orbit coupling."], "caution": "Some of these results are doubtful; see the notes after them.", "values": {"electronic_permittivity": null, "refractive_index": null, "principal_refractive_indices": null, "birefringence": null, "reflectance_below_the_gap": null, "electronic_polarisability_Å3_per_formula_unit": null, "electronic_permittivity_tensor": null, "born_charges_e": null}, "structure": {"cell": {"a": 5.981, "b": 4.016, "c": 8.498, "beta": 98.33}, "sites": [["Ge", "2e", 0.226, 0.25, 0.4589], ["Ge", "2e", 0.2253, 0.25, 0.9159], ["Te", "2e", 0.7213, 0.25, 0.8564], ["S", "2e", 0.8316, 0.25, 0.3676]], "relaxed_in": "r²SCAN", "starting_structure": "a calculated one from the Alexandria database"}, "ground_state": {"method": "r²SCAN", "program": "dft", "energy_above_hull_meV_per_atom": 106, "magnetic_order": "none"}, "notes_on_the_results": {"notes": ["The numbers that follow are only as calculated, and are too unsure to count as results. The response to a field didn't converge with the k-points of our usual mesh, and no finer one was run.", "Electronic permittivity ε∞, with the ions held: 16.75 along b, and from 12.42 to 23.06 in the plane of a and c, with a mean of 17.41. Well below the gap and above the vibrations, the mean gives a refractive index of 4.173, and the birefringence is 1.277.", "Born charges in e, as means over directions: Ge1 +3.19 (principal values +1.80, +2.93 and +4.84), Ge2 +4.48 (principal values +2.50, +4.00 and +6.95), Te −4.28 (principal values −6.80, −3.65 and −2.39), S −3.39 (principal values −5.19, −2.90 and −2.09).", "Where the gap without exact exchange is narrow or closed, as it is here, HSE06's electronic permittivity can be far off.", "The remaining notes are on the crystal's structure and ground state.", "Without spin–orbit coupling, a narrow gap in r²SCAN of a compound of Sb, Te, Hg or Tl can be too wide as well as too narrow."]}, "run_times": {"this_property": ["HSE06 single point (8 atoms, 48 k-points): 21 s on 16 vCPUs (AMD EPYC).", "HSE06 DFPT permittivity and Born charges with their ground state (8 atoms, 48 k-points): 19 min on 16 vCPUs (AMD EPYC).", "r²SCAN DFPT permittivity and Born charges with their ground state (8 atoms, 48 k-points): 3.3 min on 4 vCPUs (Intel Xeon 6975P-C).", "r²SCAN DFPT permittivity and Born charges with their ground state (8 atoms, 120 k-points, 500-point k-mesh for the density and further k-points of its own for the field's response): 9.9 min on 4 vCPUs (AMD EPYC).", "Together these used 6.0 vCPU-hours."]}}